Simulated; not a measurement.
{"formula": "Cr4OF11", "space_group": "P1", "property": "band gap", "method": {"name": "HSE06, without phonons or spin–orbit coupling", "program": "dft", "known_error": "In our tests on 44 magnetic insulators of 3d metals, HSE06 missed the measured gap, mostly an edge of absorption, by 0.7 eV on average, and was usually too wide."}, "notes": ["Whether the gap is direct is judged in the zone of the magnetic cell, which is twice as large as the crystal's primitive cell and folds its bands.", "Excitations within a partly filled d shell can absorb light far below this gap.", "The remaining notes are on the crystal's structure and ground state.", "r²SCAN+U can choose the wrong magnetic order, or give one to a crystal that really has none."], "caution": "The crystal's structure or ground state is in some doubt; see the notes after the results.", "values": {"band_gap_eV": 2.72, "gap_type": "indirect", "least_direct_gap_eV": 2.75, "sizes_of_the_largest_moments_within_atomic_spheres_μB": {"Cr": 2.43, "O": 0.48}}, "structure": {"cell": {"a": 4.826, "b": 4.827, "c": 9.21, "alpha": 92.79, "beta": 97.98, "gamma": 119.28}, "sites": [["Cr", "1a", 0, 0, 0], ["Cr", "1a", 0.2153, 0.5474, 0.7723], ["Cr", "1a", 0.4966, 0.4816, 0.5092], ["Cr", "1a", 0.7699, 0.4027, 0.2493], ["O", "1a", 0.9629, 0.2666, 0.8805], ["F", "1a", 0.0273, 0.6979, 0.1277], ["F", "1a", 0.1396, 0.4463, 0.3752], ["F", "1a", 0.2172, 0.2308, 0.6392], ["F", "1a", 0.2547, 0.9125, 0.8834], ["F", "1a", 0.3833, 0.332, 0.1234], ["F", "1a", 0.4881, 0.8055, 0.6341], ["F", "1a", 0.5001, 0.1519, 0.383], ["F", "1a", 0.6134, 0.6348, 0.8908], ["F", "1a", 0.7479, 0.0544, 0.1294], ["F", "1a", 0.7757, 0.7307, 0.3791], ["F", "1a", 0.8556, 0.5162, 0.6417]], "relaxed_in": "r²SCAN+U (U = 1 eV on Cr)", "starting_structure": "a calculated one from the Alexandria database"}, "ground_state": {"method": "r²SCAN+U", "program": "dft", "energy_above_hull_meV_per_atom": 61, "band_gap_eV": 1.07, "magnetic_order": "antiferromagnetic"}, "notes_on_the_results": {"notes": ["The remaining notes are on the crystal's structure and ground state.", "Another structure of this formula, one from the Materials Project in space group C2, lies 35 meV per atom below the crystal."]}, "run_times": {"this_property": ["HSE06 single point with band energies (32 atoms, 30 k-points, bands at 7 k-points, spin-polarised): 80 s on 16 vCPUs (AMD EPYC)."]}}